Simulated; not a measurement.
{"material": "amorphous SiO₂/largely crystalline HfO₂ with an oxide layer of 75% Ti and 25% Ge", "family": "dipole layers between amorphous silica and largely crystalline hafnia", "design": {"dopant": "Ti", "codopant": "Ge", "share": 25}, "added_cations_1e14_per_cm2": {"Ge": 1.81, "Ti": 5.44}, "method": "Learned potentials made this structure. NEP89 quenched the two films, and PET-MAD relaxed them, and then, with every mass set to 25 u, melted the middle of the stack at 5000 K, held it at 3200 K for 4.5 ps, cooled it to 1400 K in 9 ps and then to 100 K, and relaxed it. r²SCAN at 500 eV (PAW, Γ point, dipole correction) then relaxed it for up to 12 steps, towards 0.12 eV/Å. Atoms tagged 0 stayed where the potentials put them, and those tagged 2 moved as one body. The undoped stacks' and crystalline oxides' values were calculated beforehand in the DFT code, with the same PAW files. A threshold shift is the vacuum step of a blank, which is the same stack with a layer of HfO₂, less this stack's.", "check_against_measurements": "This method missed its check: for six elements, differences between mean shifts were 0.32 V off, where 0.25 was allowed and predicting no change gives 0.44. That supports a large change's direction, and not its size. The other quantities are unchecked. No measured shift was compared for Ge. Measured with Ti alone, in other stacks: about +0.25 V for 1 nm of its oxide (Maeng et al., Applied Physics Letters 96, 082905, 2010).", "limits": "There is no silicon channel, gate metal or fixed charge, and the layer was put at the interface by hand. The potentials have no explicit long-range electrostatics. PET-MAD's energies favour large dipoles more than r²SCAN's do, so it probably exaggerates differences between layers. The slab's free faces can set its gap. The melt's height is fixed by an assumed volume for each oxide, which the added thickness mostly repeats.", "note": "This is one small glass. Its step scatters from glass to glass by 0.6 to 1.2 V, depending on the layer, so only the mean of many is a prediction. A state's shares are as the DFT code divides it among the atoms, and another division would give other shares.", "zero_of_the_shifts": "The blank only adds HfO₂ to HfO₂, which should shift nothing, yet its vacuum step lies 0.26 ± 0.05 V from that of the stack with no layer, for an unknown cause. So the zero of these shifts is unsure by about that much, and those from the blank were mostly more negative than the measured ones. This layer's mean shift is negative from the blank and positive from the stack with no layer, so the calculation doesn't show which way it moves a threshold.", "threshold_shift_of_all_cells_V": {"mean": -0.078, "standard_error": 0.054, "cells": 124, "mean_from_the_stack_with_no_layer": 0.187}, "r2SCAN": {"vacuum_step_hafnia_less_silica_eV": -1.336, "slab_gap_eV": 2.983, "highest_filled_state_shares": {"O": 0.95, "Si": 0.0, "Hf": 0.05, "Ti": 0.0, "Ge": 0.0}, "lowest_empty_state_shares": {"O": 0.2, "Si": 0.0, "Hf": 0.03, "Ti": 0.77, "Ge": 0.01}, "threshold_shift_V": -0.308, "largest_force_left_eV_per_angstrom": 0.102, "dopants": {"Ge": {"effective_coordination_number": 3.98, "oxygen_bond_angstrom": 1.74, "share_of_its_oxygens_on_Si": 0.12, "share_of_its_oxygens_on_Hf": 0.5}, "Ti": {"effective_coordination_number": 4.28, "oxygen_bond_angstrom": 1.856, "share_of_its_oxygens_on_Si": 0.14, "share_of_its_oxygens_on_Hf": 0.57}}, "Si_O_Si_bridges": 46, "oxygens_on_one_Si": 4, "O_O_bonds": 0}, "structure_from_the_learned_potentials": {"cell_angstrom": [10.5, 10.5, 29.0], "elements": "O Si Si O O Si Si O O Si O O Si O O O O O Si O O O O O O O O O Si O O Si O O O Si Si O O O Si O O O Si O O Si O O Si Si Si O Si O O O O Si O O Si Si Si O Si Si O O O O O O Hf O Hf Hf O O O O Hf Hf O Hf O O O O O O Hf Hf O O Hf Hf O O Hf O O Hf Hf O O O O Hf Hf O O Hf O O Hf O O O O O Hf O O Hf O Hf O Hf O O O O Hf O O O Hf O O O O Hf O O O O Ti Ge Ti O O O O O Ti Ti O Ge Ti Ti O O O O O O", "tags": "011101000001011010001111010101010000000011110111101000111001010111011001112211222121221112221211221122122221111211211122121212111222221211221121111111111111111111111111", "positions_angstrom": [[0.079, 10.281, 7.63], [5.668, 2.789, 11.57], [6.868, 5.454, 11.129], [1.032, 3.601, 9.77], [1.404, 2.57, 7.426], [7.024, 3.417, 9.05], [5.028, 10.358, 6.994], [2.867, 2.865, 5.316], [10.083, 4.404, 7.65], [9.795, 4.608, 6.038], [2.537, 8.238, 8.399], [5.982, 2.555, 9.976], [1.362, 2.436, 5.805], [8.866, 8.88, 11.742], [3.894, 0.29, 10.819], [9.0, 10.304, 5.471], [0.597, 9.778, 12.722], [5.268, 10.115, 8.574], [1.043, 3.939, 8.226], [8.203, 4.44, 5.687], [8.456, 9.386, 9.334], [5.767, 6.626, 11.268], [9.888, 2.801, 11.698], [0.565, 8.798, 10.195], [4.459, 1.349, 6.691], [10.124, 0.995, 9.748], [0.972, 0.906, 5.414], [4.17, 8.274, 10.233], [0.024, 10.211, 5.993], [1.27, 4.639, 12.087], [4.045, 9.175, 6.462], [3.247, 1.368, 11.854], [6.815, 3.069, 7.47], [0.403, 8.743, 5.472], [2.076, 5.134, 7.831], [9.358, 0.05, 8.682], [3.682, 5.298, 8.053], [0.218, 3.483, 5.278], [10.279, 6.094, 5.589], [7.656, 1.917, 5.352], [4.261, 6.744, 10.73], [6.912, 0.804, 15.437], [6.283, 4.208, 11.977], [2.25, 10.192, 16.079], [0.621, 7.326, 6.212], [4.02, 5.564, 9.618], [4.07, 2.754, 11.729], [4.894, 9.707, 10.114], [6.29, 9.511, 10.934], [2.228, 7.192, 6.001], [10.479, 8.639, 11.726], [4.264, 2.882, 6.162], [7.805, 0.562, 6.216], [8.265, 0.832, 7.761], [9.111, 1.943, 10.574], [1.743, 1.901, 11.611], [6.949, 4.987, 9.549], [6.435, 10.212, 6.212], [4.238, 3.925, 7.42], [1.545, 6.159, 11.586], [4.31, 6.599, 7.3], [1.286, 6.387, 9.991], [3.308, 7.849, 7.01], [0.912, 3.251, 11.328], [1.138, 7.736, 9.08], [8.493, 2.995, 9.543], [7.058, 3.302, 5.9], [7.867, 9.757, 10.812], [3.102, 6.53, 11.856], [5.545, 3.432, 5.283], [0.199, 7.421, 7.796], [6.225, 1.774, 12.703], [9.363, 7.118, 19.923], [0.704, 1.716, 18.432], [4.279, 3.736, 22.196], [0.397, 3.739, 23.671], [5.283, 8.946, 18.78], [3.419, 5.49, 19.496], [5.694, 5.491, 21.714], [3.164, 5.486, 21.908], [2.839, 0.235, 23.719], [5.988, 0.452, 18.14], [6.942, 1.985, 23.297], [0.143, 5.404, 19.565], [8.416, 5.486, 21.909], [6.943, 8.985, 23.297], [4.392, 3.753, 20.143], [9.27, 0.378, 20.156], [8.879, 7.854, 14.146], [8.088, 7.235, 23.72], [5.648, 3.739, 23.669], [5.692, 1.989, 21.711], [0.296, 0.366, 16.982], [1.694, 8.984, 23.298], [7.953, 3.486, 14.572], [7.129, 2.637, 19.089], [1.693, 5.485, 23.299], [4.28, 7.236, 22.198], [7.226, 8.528, 19.222], [8.016, 0.862, 11.049], [1.693, 1.985, 23.297], [0.397, 0.239, 23.67], [3.627, 2.175, 18.387], [9.53, 3.736, 22.197], [9.529, 7.238, 22.197], [0.397, 7.241, 23.673], [0.442, 1.99, 21.713], [2.379, 2.937, 15.666], [9.32, 2.569, 17.032], [7.769, 6.614, 18.385], [9.137, 9.214, 19.12], [3.166, 8.985, 21.909], [9.64, 3.669, 20.07], [5.339, 5.917, 16.193], [8.089, 0.235, 23.719], [8.964, 0.149, 17.726], [8.686, 4.244, 16.298], [4.106, 7.406, 20.088], [2.838, 7.233, 23.721], [3.165, 1.988, 21.908], [7.109, 5.085, 17.158], [8.415, 8.987, 21.909], [2.068, 2.088, 19.761], [2.839, 3.735, 23.722], [1.683, 6.733, 19.489], [9.529, 0.237, 22.195], [4.666, 0.078, 20.116], [5.381, 1.918, 19.562], [3.226, 0.784, 13.371], [4.278, 0.237, 22.196], [5.647, 0.24, 23.669], [0.444, 5.491, 21.714], [8.415, 1.987, 21.907], [5.646, 7.239, 23.672], [2.094, 8.787, 19.836], [0.444, 8.989, 21.713], [0.663, 1.249, 14.947], [2.073, 0.199, 20.229], [6.944, 5.485, 23.298], [5.694, 8.989, 21.714], [0.588, 9.3, 18.438], [6.642, 6.266, 14.663], [8.089, 3.735, 23.721], [8.984, 2.068, 18.966], [3.833, 7.12, 15.616], [8.174, 5.925, 11.948], [8.784, 7.832, 17.212], [9.509, 5.365, 17.928], [9.89, 7.61, 15.717], [5.6, 0.336, 16.439], [8.188, 6.254, 13.801], [5.77, 6.987, 17.948], [3.77, 5.017, 17.61], [8.827, 0.841, 13.507], [1.805, 4.179, 19.589], [1.181, 7.589, 16.111], [3.788, 3.271, 16.705], [7.434, 1.841, 14.06], [9.493, 5.738, 15.16], [10.239, 0.041, 14.032], [2.839, 8.368, 16.386], [2.64, 1.206, 15.023], [3.211, 8.69, 18.181], [4.319, 1.436, 15.937], [5.035, 3.997, 15.677], [5.062, 9.203, 16.605], [0.507, 7.198, 12.299], [10.05, 9.558, 15.485]]}, "structure_after_r2SCAN": {"cell_angstrom": [10.5, 10.5, 29.0], "elements": "O Si Si O O Si Si O O Si O O Si O O O O O Si O O O O O O O O O Si O O Si O O O Si Si O O O Si O O O Si O O Si O O Si Si Si O Si O O O O Si O O Si Si Si O Si Si O O O O O O Hf O Hf Hf O O O O Hf Hf O Hf O O O O O O Hf Hf O O Hf Hf O O Hf O O Hf Hf O O O O Hf Hf O O Hf O O Hf O O O O O Hf O O Hf O Hf O Hf O O O O Hf O O O Hf O O O O Hf O O O O Ti Ge Ti O O O O O Ti Ti O Ge Ti Ti O O O O O O", "tags": "011101000001011010001111010101010000000011110111101000111001010111011001112211222121221112221211221122122221111211211122121212111222221211221121111111111111111111111111", "positions_angstrom": [[0.079, 10.281, 7.63], [5.758, 2.682, 11.638], [6.905, 5.37, 11.179], [1.052, 3.575, 9.765], [1.404, 2.57, 7.426], [7.037, 3.358, 9.072], [5.028, 10.358, 6.994], [2.867, 2.865, 5.316], [10.083, 4.404, 7.65], [9.795, 4.608, 6.038], [2.537, 8.238, 8.399], [6.03, 2.47, 10.023], [1.362, 2.436, 5.805], [8.891, 8.81, 11.775], [3.915, 0.216, 10.835], [9.0, 10.304, 5.471], [0.679, 9.66, 12.743], [5.268, 10.115, 8.574], [1.043, 3.939, 8.226], [8.203, 4.44, 5.687], [8.483, 9.382, 9.357], [5.794, 6.531, 11.33], [9.949, 2.777, 11.711], [0.573, 8.755, 10.207], [4.459, 1.349, 6.691], [10.153, 0.976, 9.742], [0.972, 0.906, 5.414], [4.269, 8.209, 10.182], [0.024, 10.211, 5.993], [1.352, 4.599, 12.074], [4.045, 9.175, 6.462], [3.292, 1.292, 11.884], [6.815, 3.069, 7.47], [0.403, 8.743, 5.472], [2.076, 5.134, 7.831], [9.358, 0.05, 8.682], [3.682, 5.298, 8.053], [0.218, 3.483, 5.278], [10.279, 6.094, 5.589], [7.656, 1.917, 5.352], [4.316, 6.7, 10.732], [7.12, 0.492, 15.446], [6.353, 4.111, 12.032], [2.545, 9.819, 16.114], [0.621, 7.326, 6.212], [4.044, 5.531, 9.616], [4.162, 2.648, 11.817], [4.937, 9.671, 10.11], [6.331, 9.501, 10.939], [2.228, 7.192, 6.001], [10.507, 8.567, 11.74], [4.264, 2.882, 6.162], [7.805, 0.562, 6.216], [8.265, 0.832, 7.761], [9.162, 1.912, 10.602], [1.813, 1.872, 11.606], [6.954, 4.917, 9.592], [6.435, 10.212, 6.212], [4.238, 3.925, 7.42], [1.593, 6.123, 11.565], [4.31, 6.599, 7.3], [1.322, 6.36, 9.975], [3.308, 7.849, 7.01], [0.97, 3.215, 11.323], [1.147, 7.716, 9.08], [8.512, 2.941, 9.566], [7.058, 3.302, 5.9], [7.914, 9.72, 10.85], [3.139, 6.529, 11.848], [5.545, 3.432, 5.283], [0.199, 7.421, 7.796], [6.337, 1.667, 12.761], [9.686, 6.674, 20.023], [1.021, 1.275, 18.459], [4.666, 3.277, 22.299], [0.784, 3.28, 23.773], [5.627, 8.552, 18.773], [3.742, 5.044, 19.634], [6.082, 5.032, 21.816], [3.552, 5.027, 22.011], [3.226, -0.224, 23.821], [6.256, 0.05, 18.148], [7.33, 1.526, 23.399], [0.468, 4.968, 19.653], [8.803, 5.028, 22.011], [7.331, 8.526, 23.399], [4.75, 3.318, 20.245], [9.648, -0.049, 20.268], [9.026, 7.571, 14.21], [8.475, 6.776, 23.823], [6.035, 3.28, 23.771], [6.079, 1.53, 21.814], [0.656, -0.188, 17.106], [2.081, 8.525, 23.4], [8.163, 3.233, 14.648], [7.441, 2.17, 19.23], [2.081, 5.026, 23.401], [4.668, 6.778, 22.3], [7.558, 8.124, 19.281], [8.108, 0.813, 11.13], [2.081, 1.526, 23.399], [0.785, -0.22, 23.772], [3.931, 1.743, 18.506], [9.918, 3.277, 22.299], [9.917, 6.779, 22.299], [0.784, 6.782, 23.775], [0.83, 1.531, 21.815], [2.63, 2.625, 15.842], [9.508, 2.23, 17.154], [8.107, 6.227, 18.447], [9.481, 8.784, 19.266], [3.553, 8.526, 22.011], [10.006, 3.209, 20.154], [5.628, 5.506, 16.278], [8.476, -0.224, 23.822], [9.308, -0.29, 17.854], [9.018, 3.907, 16.357], [4.449, 6.968, 20.172], [3.226, 6.774, 23.824], [3.552, 1.529, 22.01], [7.438, 4.709, 17.217], [8.802, 8.528, 22.011], [2.333, 1.632, 19.848], [3.227, 3.276, 23.824], [2.007, 6.301, 19.622], [9.916, -0.222, 22.298], [5.023, -0.402, 20.189], [5.692, 1.47, 19.66], [3.27, 0.661, 13.382], [4.666, -0.222, 22.298], [6.034, -0.218, 23.772], [0.832, 5.032, 21.816], [8.803, 1.528, 22.009], [6.034, 6.78, 23.774], [2.505, 8.322, 19.95], [0.831, 8.53, 21.815], [0.886, 0.954, 15.114], [2.411, -0.25, 20.313], [7.331, 5.026, 23.4], [6.081, 8.53, 21.816], [0.931, 8.826, 18.571], [6.856, 5.944, 14.738], [8.477, 3.276, 23.823], [9.297, 1.628, 19.038], [4.081, 6.666, 15.715], [8.24, 5.81, 11.968], [9.13, 7.44, 17.274], [9.851, 4.975, 17.999], [10.139, 7.282, 15.724], [5.838, -0.042, 16.446], [8.381, 5.972, 13.844], [6.113, 6.627, 17.965], [4.124, 4.612, 17.749], [9.033, 0.71, 13.586], [2.132, 3.74, 19.677], [1.44, 7.306, 16.13], [4.079, 2.88, 16.844], [7.571, 1.632, 14.113], [9.754, 5.446, 15.168], [10.4, -0.144, 14.138], [3.149, 7.98, 16.432], [2.836, 0.925, 15.109], [3.541, 8.249, 18.234], [4.54, 1.06, 15.99], [5.334, 3.573, 15.795], [5.312, 8.816, 16.591], [0.527, 7.116, 12.291], [10.263, 9.248, 15.5]]}, "run_times": ["melt and quench of 2 cells with the learned potential PET-MAD, 64 runs (168 atoms): 2,078 to 5,121 s each on 4 vCPUs (AMD EPYC, Intel Xeon).", "r²SCAN relaxation, 128 runs (168 atoms): 101 to 669 s each on 16 vCPUs (AMD EPYC, Intel Xeon).", "HSE06 single point, 4 runs (168 atoms): 376 to 597 s each on 16 vCPUs (AMD EPYC)."]}